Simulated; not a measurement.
{"formula": "CsNa2BO3", "space_group": "Pmmn", "property": "Seebeck coefficient against doping and temperature", "of": {"carriers": "holes"}, "method": {"name": "Boltzmann equation at a constant relaxation time, on r²SCAN's bands with spin–orbit coupling", "program": "The DFT code and BoltzTraP2 26.3.1", "known_error": "In our only tests with gaps over 1 eV in r²SCAN, on three oxides and TiCoSb, whose gaps reach 2.2 eV, it fell short of all 14 measured coefficients, typically by a third."}, "notes": ["BoltzTraP2 interpolated the bands from 171 k-points that symmetry leaves distinct, and misses further points near the edges by about 1 meV.", "Each mass is that of one parabolic band with as many holes and the same conductivity or Seebeck coefficient.", "While one sign of carrier conducts, the coefficient depends on how the relaxation time changes with energy, and not on its length. The second set of values has scattering in proportion to the density of states, which in doped crystals missed measurements by more, nearly always falling short, and sometimes had the wrong sign.", "Doping only moves the Fermi level in the static crystal's bands, which is crude at 10²¹ per cm³. Phonon drag and polarons are left out, and whether the crystal can be so doped or so heated isn't calculated.", "The remaining notes are on the crystal's structure and ground state.", "The gap in r²SCAN is typically 20 to 30% too narrow, by our tests."], "caution": "Some of these results are doubtful; see the notes after them.", "values": {"net_doping_per_cm3": [1e+18, 1e+19, 1e+20, 1e+21], "seebeck_coefficient_microvolt_per_K": {"300 K": [731, 533, 337, 160], "600 K": [806, 608, 410, 213], "900 K": [829, 630, 432, 232]}, "seebeck_coefficient_with_scattering_by_density_of_states_microvolt_per_K": {"300 K": [655, 457, 264, 110], "600 K": [767, 569, 372, 188], "900 K": [809, 611, 413, 218]}, "seebeck_coefficient_by_axis_microvolt_per_K": {"a": {"300 K": [740, 542, 346, 167], "600 K": [812, 614, 415, 218], "900 K": [832, 633, 435, 234]}, "b": {"300 K": [696, 498, 301, 114], "600 K": [750, 552, 353, 153], "900 K": [774, 576, 377, 175]}, "c": {"300 K": [667, 469, 272, 89], "600 K": [750, 552, 355, 165], "900 K": [801, 603, 405, 212]}}, "conductivity_over_relaxation_time_1e18_per_ohm_m_s": {"300 K": [0.0081, 0.081, 0.8, 7.6], "600 K": [0.0069, 0.069, 0.68, 6.6], "900 K": [0.0058, 0.058, 0.58, 5.6]}, "conductivity_over_relaxation_time_by_axis_1e18_per_ohm_m_s": {"a": {"300 K": [0.021, 0.21, 2.1, 20], "600 K": [0.019, 0.19, 1.9, 18], "900 K": [0.016, 0.16, 1.6, 16]}, "b": {"300 K": [0.0013, 0.013, 0.13, 1.1], "600 K": [0.00078, 0.0078, 0.077, 0.65], "900 K": [0.00051, 0.0051, 0.05, 0.44]}, "c": {"300 K": [0.0023, 0.022, 0.21, 1.4], "600 K": [0.0011, 0.011, 0.11, 0.9], "900 K": [0.00079, 0.0079, 0.078, 0.7]}}, "fermi_level_below_the_valence_band_top_eV": {"300 K": [-0.15, -0.09, -0.03, 0.05], "600 K": [-0.36, -0.25, -0.12, 0.01], "900 K": [-0.6, -0.42, -0.24, -0.05]}, "conductivity_mass_in_electron_masses": {"300 K": [3.5, 3.5, 3.5, 3.7], "600 K": [4.1, 4.1, 4.1, 4.3], "900 K": [4.8, 4.8, 4.9, 5.1]}, "seebeck_mass_in_electron_masses": {"300 K": [6.3, 6.3, 6.3, 6.7], "600 K": [5.6, 5.6, 5.6, 5.4], "900 K": [4.5, 4.5, 4.4, 4.2]}, "highest_power_factor_over_relaxation_time_1e10_W_per_m_K2_s": {"300 K": 19, "600 K": 30, "900 K": 30}, "doping_at_that_power_factor_per_cm3": {"300 K": 1e+21, "600 K": 1e+21, "900 K": 1e+21}, "seebeck_coefficient_at_that_power_factor_microvolt_per_K": {"300 K": 160, "600 K": 213, "900 K": 232}, "gap_of_these_bands_eV": 4.26}, "structure": {"origin_choice": 2, "cell": {"a": 5.791, "b": 6.227, "c": 5.576}, "sites": [["Cs", "2a", 0.25, 0.25, 0.13], ["Na", "4e", 0.25, 0.5184, 0.6398], ["B", "2b", 0.25, 0.75, 0.2194], ["O", "2b", 0.25, 0.75, 0.9719], ["O", "4f", 0.544, 0.25, 0.6497]], "relaxed_in": "r²SCAN", "starting_structure": "a measured one from the Crystallography Open Database"}, "ground_state": {"method": "r²SCAN", "program": "dft", "energy_above_hull_meV_per_atom": 0, "magnetic_order": "none"}, "notes_on_the_results": {"notes": ["The bands have a gap of 4.26 eV, against a gap of 4.26 eV without spin–orbit coupling.", "Within 0.3 eV of their top, the valence bands have maxima at the zone-boundary point k = (0, 0, 0.5) (one valley) and at the zone-boundary point k = (0, 0.5, 0.5) (one valley, 0.06 eV lower). Here k is in the reciprocal axes of the conventional cell. Valleys with a barrier of under 15 meV between them count as one.", "The values without an axis are for grains of all orientations side by side. It can conduct under 5% as well along b and along c as it does at best, so the coefficient there is of little use.", "The highest power factor is sought among the dopings of 10¹⁷ to 10²¹ per cm³ that give the coefficient the carriers' own sign, and leave the Fermi level within 0.5 eV of the gap. At 300, 600 and 900 K it is still rising at one of those limits."]}, "run_times": {"this_property": ["r²SCAN+SOC single point with band energies, 3 runs (14 atoms, 54 k-points): from 9 s (bands at 31 k-points) to 27 s (bands at 131 k-points) on 16 vCPUs (AMD EPYC), summing to 46 s.", "BoltzTraP2, band interpolation and Boltzmann transport (14 atoms, 8 bands, 171 irreducible k-points): 5 s on 4 vCPUs (AMD EPYC).", "BoltzTraP2, band interpolation and search for valleys (14 atoms, 8 bands, 171 irreducible k-points): 3 s on 4 vCPUs (AMD EPYC).", "Together these used 13 vCPU-minutes."]}}